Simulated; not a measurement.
{"molecule": "CdS", "what": "The cross section and rate for the ionisation of cadmium monosulfide by electrons, with its polarisability, in the gas", "formula": "CdS", "about": "Each species is calculated as one molecule in vacuum, in its lowest form found. Molecules are chosen to fill series, and some have never been made.", "series": ["The ions of MS, in the gas"], "method": {"structure": "The lowest form found of the neutral, a singlet, from starts that the learned potential OrbMol-v2 proposed. It was relaxed in ωB97X-D3(BJ), in PySCF.", "cross_section": "The binary-encounter-Bethe (BEB) model of Kim and Rudd (Phys. Rev. A 50, 3954), a formula with no fitted constant, on the binding and kinetic energies of Hartree–Fock orbitals from PySCF 2.15.1. Those are in def2-TZVP. The level with the largest share (96%) of the orbital that ωB97X-D3(BJ)'s ion lacks is moved to ωB97M-V's vertical ionisation energy, as is any that lies above that, and the others keep Hartree–Fock's energies, which are often too deep. The rates depend strongly on those levels, so they're rougher than the peak. It's the total over all the ions that a collision gives, but leaves out excitation followed by autoionisation. Orbitals of like energies are listed together. Atoms beyond Ne have that basis uncontracted, and SBKJC core potentials, after Huo and Kim (Chem. Phys. Lett. 319, 576). Ionisation from those cores is left out.", "on_G₀W₀'s_levels": "The same sum, on ωB97X-D3(BJ)'s orbitals in that basis, with their binding energies from PySCF's G₀W₀ (density-fitted, by analytic continuation), and with no level moved. Each estimates a band of the photoelectron spectrum, without spin–orbit coupling, though beyond about 20 eV a real band often breaks up into satellites. Levels that DFT puts deeper than 40 eV only keep DFT's energies, and are marked so. A level's make-up is Löwdin's, in the free atoms' orbitals.", "dipole_and_polarisability": "ωB97M-V without its VV10 term, in PySCF, with all electrons in x2c-TZVPPall and diffuse functions. The polarisability is the electronic part alone, from the dipole in small static fields."}, "checks_against_measurements": ["On 13 measured peak cross sections of main-group molecules (etchants, CO2 and halides of Si, Ga, Ge and Sn), BEB on Hartree–Fock's levels is off by a mean of 1.54 Å² (20.6%), and it misses the limits that were set beforehand (20% in values, 50% in their differences, and 85% of those with the right sign). Its mean signed error is -9.8%, and its largest is 3.71 Å². Its differences between related molecules are 38% off, and 10 of the 11 that are clearly not zero have the right sign. On those 13, BEB on G₀W₀'s levels is off by 22.7%, and misses the limits too. On 7 more (alcohols, oxides of nitrogen and C2H2), which are too few to judge, the two are off by 12.5% and 20.6%, or 16.1% and 19.5% with a rough value for SiMe4.", "The rates, and the cross sections away from the peak, aren't checked.", "On 240 measured photoelectron bands up to 20 eV, of 50 small closed-shell molecules with no metal (matched in order), G₀W₀ is off by a mean of 0.24 eV (1.6%) and at most 1.0 eV, which passes the limit of 3% that was set beforehand. On 58 measured first bands of closed shells, many with heavy atoms, G₀W₀ is off by a mean of 0.15 eV (1.3%) and at most 0.5 eV, which passes the limit of 3% that was set beforehand. Radicals' aren't checked.", "On 16 measured polarisabilities (of hydrides, halides, three metallocenes and OsO4), ωB97M-V is off by a mean of 0.31 Å³ (3.6%), which passes the limit of 6% that was set beforehand, as do its trends. It had no case like this one, so this counts as unchecked."], "vertical_ionisation_energy_eV": {"ωB97M-V": 8.12, "PBE0-D3(BJ)": 8.17, "r²SCAN-D4": 8.25, "B2GP-PLYP-D3(BJ)": 8.29, "CCSD(T)": 8.37}, "Hartree–Fock_orbitals_[binding_eV,kinetic_eV,electrons]": [[8.4, 18.1, 4, "moved to the ionisation energy"], [9.7, 17.9, 2], [20.6, 68.6, 2], [21.8, 107.5, 8], [23.7, 48.9, 2], [86.6, 82.1, 6], [130.9, 55.0, 2]], "BEB_cross_section_Å²": {"10 eV": 1.21, "12 eV": 2.74, "15 eV": 4.56, "20 eV": 6.5, "30 eV": 8.69, "50 eV": 9.93, "70 eV": 9.79, "100 eV": 9.09, "200 eV": 6.94, "500 eV": 4.05, "1000 eV": 2.47}, "its_peak": {"eV": 55, "Å²": 9.96}, "BEB_rate_coefficient_for_Maxwellian_electrons_m³_per_s": {"kT = 2 eV": {"value": 1.3e-15, "with_the_methods'_highest_and_lowest_ionisation_energies": [1.1e-15, 1.3e-15]}, "kT = 3 eV": {"value": 6.9e-15, "with_the_methods'_highest_and_lowest_ionisation_energies": [6.1e-15, 6.9e-15]}, "kT = 5 eV": {"value": 2.9e-14, "with_the_methods'_highest_and_lowest_ionisation_energies": [2.7e-14, 2.9e-14]}, "kT = 10 eV": {"value": 1e-13, "with_the_methods'_highest_and_lowest_ionisation_energies": [9.8e-14, 1e-13]}}, "on_G₀W₀'s_levels": {"G₀W₀_levels_[binding_eV,kinetic_eV,electrons,make-up]": [[8.2, 18.8, 4, "96% S 3p"], [10.3, 19.0, 2, "49% S 3p, 42% Cd 5s"], [18.0, 82.2, 2, "70% Cd 4d, 26% S 3s"], [19.1, 106.0, 8, "100% Cd 4d"], [20.3, 33.5, 2, "66% S 3s, 27% Cd 4d"], [75.6, 82.6, 6, "100% Cd 4p", "DFT's"], [115.9, 55.8, 2, "100% Cd 4s", "DFT's"]], "BEB_cross_section_Å²": {"10 eV": 1.04, "12 eV": 2.4, "15 eV": 4.12, "20 eV": 6.07, "30 eV": 8.61, "50 eV": 10.1, "70 eV": 10.0, "100 eV": 9.38, "200 eV": 7.25, "500 eV": 4.27, "1000 eV": 2.6}, "its_peak": {"eV": 58, "Å²": 10.1}, "BEB_rate_coefficient_for_Maxwellian_electrons_m³_per_s": {"kT = 2 eV": 1.1e-15, "kT = 3 eV": 6.1e-15, "kT = 5 eV": 2.7e-14, "kT = 10 eV": 1e-13}, "agreement": "Its first level, at 8.22 eV, is 1% above ωB97M-V's vertical ionisation energy without its spin–orbit shift. Its peak is 2% above that on Hartree–Fock's levels, and its rate at kT = 3 eV is 11% below theirs."}, "in_ωB97M-V": {"dipole_moment_D": 6.5, "mean_polarisability_Å³": 10.4}, "atoms_in_ωB97X-D3(BJ)_Å": "Cd 0.000 0.000 0.000; S -1.817 0.410 1.225", "run_times": ["ωB97X-D3(BJ) relaxations of a neutral species, with its vibrations, and its single points in four functionals and with spin–orbit coupling, and its ions at that structure, its Hartree–Fock orbitals and its dipole in small fields, in PySCF (2 atoms): 84 s on 4 vCPUs (AMD EPYC).", "ωB97X-D3(BJ) single points of a neutral and its cation, with the neutral's Hartree–Fock orbitals and G0W0 levels, in PySCF (2 atoms): 18 s on 4 vCPUs (AMD EPYC)."]}